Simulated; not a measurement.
{"formula": "Pt3Ga", "space_group": "Pm-3m", "property": "phonon-limited electrical resistivity", "method": {"name": "An attempt at harmonic phonons and their coupling to the electrons by linear response in r²SCAN, without spin–orbit coupling", "program": "dft", "known_error": "In our tests, several metals that have been made had an imaginary phonon in PBEsol, and of the 48 that didn't, three had one in r²SCAN."}, "notes": ["The remaining notes are on the crystal's structure and ground state.", "A real form can lie above another if it is made at high pressure or temperature. DFT can also misrank two forms, as r²SCAN puts rutile above anatase, and hcp Co above bcc."], "values": {"resistivity_300K_microohm_cm": null}, "structure": {"cell": {"a": 3.908}, "sites": [["Pt", "3c", 0, 0.5, 0.5], ["Ga", "1a", 0, 0, 0]], "relaxed_in": "r²SCAN", "starting_structure": "a calculated one from the Materials Project"}, "ground_state": {"method": "r²SCAN", "program": "dft", "energy_above_hull_meV_per_atom": 21, "magnetic_order": "none"}, "notes_on_the_results": {"notes": ["No value is given. In r²SCAN it has an imaginary harmonic phonon, of 4.6i meV at q = (0.5, 0.5, 0.5) in the reciprocal axes of the cell that is given. The crystal may distort, or be held by its atoms' own motion, or the functional may be wrong. A mode this small can also come from too few k-points. Over the three modes of that frequency, Pt has 100% of the atoms' mean square displacement. Of the mean square motion between Pt and its nearest neighbours (Pt and Ga), 10% is along the bonds and the rest across them. There were 2 runs, in which the phonons' mesh, the k-points and the Fermi surface's mesh stood for supercells of the following widths. At 12, 35 and 102 Å, some phonons came out imaginary between the calculated wavevectors. At 14, 41 and 122 Å, a calculated phonon was imaginary, at 4.6i meV. Spin–orbit coupling is left out, which may matter with Pt.", "The remaining notes are on the crystal's structure and ground state.", "The crystal lies 21 meV per atom above another structure of this formula, a measured one (COD 1523390) in space group P4/mbm."]}, "run_times": {"this_property": ["r²SCAN single point (4 atoms, 128 k-points): 4 s on 4 vCPUs (Intel Xeon).", "r²SCAN relaxation, 2 runs (4 atoms): 6 s (686 k-points, 3 steps) and 12 s (3,456 k-points, 5 steps) on 4 vCPUs (Intel Xeon).", "r²SCAN DFPT electron–phonon coupling with its ground state, Boltzmann resistivity and Eliashberg equations, completed despite an imaginary phonon (4 atoms, 9×9×9 k-mesh, 3×3×3 q-mesh, 26×26×26 fine k- and q-mesh): 4.0 min on 16 vCPUs (Intel Xeon).", "r²SCAN DFPT electron–phonon coupling with its ground state, Boltzmann resistivity and Eliashberg equations, stopped early after an imaginary phonon (4 atoms, 864 k-points, 32-point q-mesh): 1.7 min on 16 vCPUs (Intel Xeon).", "Together these used 93 vCPU-minutes."]}}